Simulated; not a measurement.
{"formula": "Ti4NbN4", "space_group": "I4/m", "property": "orbital make-up of the electronic states", "method": {"name": "r²SCAN, with Löwdin's projections of the states", "program": "our DFT code", "known_error": "In our tests on 61 crystals, our DFT code and VASP agreed within 0.05 eV on a centre and 1 point on a share nine times in ten, but another choice of orbitals often changes a share by 10 to 60% of itself, and typically moves a centre by 0.1 eV, or by 0.3 for an early metal's d and 0.7 for a metal's p."}, "notes": ["Our DFT code projects the states on free atoms' orbitals, made orthogonal by Löwdin's method, and our own script averages over energy, so counts and shares are approximate.", "A shell's centre is the mean energy of the middle 80% of its filled states, over all its element's atoms, and its marks are the means around their 10% and 90% points. Its count includes its share of the bonds, so a formally empty shell has one too.", "What a shell has below the lowest energy that is counted, as in the 2s bands of N, O and F, is left out, so its count can be short.", "Energies are from the Fermi level, and states are counted down to −12 eV. A shell may have gaps between its marks, so its centre is a mean and needn't be a level. Weight in a distant band can pull a mark far out, and the centre too.", "Densities of states are of both spins, and are converged to about 5%, except beside narrow peaks and in dips. Those at the Fermi level are averaged over about 0.1 eV, so beside a steep edge they take in its tail.", "The rest of the states lies in shells that aren't named, such as most elements' outer s, or in no orbital, as between the atoms. Most metals' empty p shells aren't projected on, so their neighbours' counts and shares take in part of that weight."], "values": {"filled_shells": {"Ti 3d": {"electrons_per_atom": 2.6, "centre_eV": -3.35, "lower_mark_eV": -6.5, "upper_mark_eV": -0.4}, "Nb 4d": {"electrons_per_atom": 3.8, "centre_eV": -2.79, "lower_mark_eV": -6.5, "upper_mark_eV": -0.3}, "N 2p": {"electrons_per_atom": 4.2, "centre_eV": -5.52, "lower_mark_eV": -7.1, "upper_mark_eV": -3.9}}, "states_at_the_fermi_level_per_eV_per_atom": 0.43, "mean_states_per_eV_per_atom_in_ranges_from_the_fermi_level": {"−1.5 to 0 eV": 0.4, "−0.3 to 0 eV": 0.54, "0 to 0.3 eV": 0.37, "0 to 1.5 eV": 0.53}, "shares_at_the_fermi_level_percent": {"Ti 3d": 65, "Nb 4d": 23, "N 2p": 9, "the rest": 4}, "states_at_the_fermi_level_per_eV_per_atom_of_its_element": {"Ti 3d": 0.63, "Nb 4d": 0.88, "N 2p": 0.085}}, "structure": {"cell": {"a": 6.708, "c": 4.262}, "sites": [["Ti", "8h", 0.1921, 0.3968, 0], ["Nb", "2a", 0, 0, 0], ["N", "8h", 0.1022, 0.6947, 0]], "relaxed_in": "r²SCAN", "starting_structure": "a calculated one from the Alexandria database"}, "ground_state": {"method": "r²SCAN", "program": "our DFT code", "energy_above_hull_meV_per_atom": 31, "magnetic_order": "none"}, "notes_on_the_results": {"notes": ["Within 1.5 eV of the Fermi level the density of states, per eV and atom and averaged over about 0.1 eV, is highest (0.95) at the upper end of that range. Within 1.5 eV of the Fermi level it is lowest (0.28) at −1.20 eV."]}, "run_times": {"this_property": ["Our DFT code, r²SCAN single point with density of states (9 atoms, 10×10×10 k-mesh, 18×18×18 k-mesh for the density of states): 24 s on 16 vCPUs (AMD EPYC)."]}}